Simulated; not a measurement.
{"material": "amorphous Zn₅₅Sn₂₁Ga₁₃Al₁₁ oxide", "family": "amorphous oxide semiconductors", "design": {"base": "Zn", "second": "Ga", "second_percent": 13, "third": "Sn", "third_percent": 21, "fourth": "Al", "fourth_percent": 11}, "nominal_atomic_percent": {"Al": 4.72, "Ga": 5.58, "O": 57.08, "Sn": 9.01, "Zn": 23.61}, "method": "The learned potential PET-MAD-S 1.6 cooled 6 melts of about 99 atoms (starting temperature 3100 to 3500 K) at 69 to 230 K/ps, with its pressure corrected to DFT's, to 45% of their starting temperature, and then to 300 K in a few ps. r²SCAN+rVV10 then relaxed each glass's atoms and volume at 0 K. Springs kept the hot anions from pairing. So fast a quench leaves more disorder than a real glass has, and the composition may really crystallise or unmix. VASP then calculated the cells in r²SCAN+rVV10 at one k-point, without spin. A cell counts as relaxed if no force is over 0.15 eV/Å. A learned potential proposes how the ions follow a strain or a field, and directions in which it slides are pinned. That can leave one cell's modulus a fifth too high. The moduli are Voigt's averages, an upper bound. Neighbours are counted within 1.32 times the cation's usual distance to its three nearest anions, and their means are over the cations. The mean bond length averages each kind of bond's median. The formation energy is from the elements' crystals and molecules, whose runs had their own cutoff and k-meshes, with no correction. The electrons' responses are plain r²SCAN's. ε∞ is from our DFT code, by perturbation theory on a 3×3×3 mesh, with the cells as VASP had relaxed them. The ions' part of κ is VASP's, with Born charges from a finite field at one k-point. The spectrum is VASP's, of independent electrons on a 3×3×3 mesh, with the empty bands raised by HSE06's shift. Tauc's line is fitted where α is 30,000 to 200,000 per cm, and no gap is given where it ends well below the cells' lowest transitions. The index is at 633 nm, from our DFT code's ε∞, with that spectrum's dispersion.", "check_against_measurements": {"summary": "Against measurements on dense films and bulk glasses of oxides and oxynitrides, this method's mean error, and its root-mean-square error in a change, were: density 1% low and 5% (45 cases); Young's modulus 18% low and 21% (29 cases); index 1% high and 3% (34 cases); dielectric constant κ 3% low and 37% (76 cases); Tauc gap 13% low and 23% (31 cases, and 1 with no value). Over amorphous materials of all sorts, they were 1% high and 2% for 50 bond lengths, and 1% high and 13% for 53 coordination numbers. No formation energy or thermal conductivity was compared. Those cases had ε∞ from VASP's finite field at one k-point, so the index and κ with our DFT code's ε∞ haven't been compared with measurements.", "properties": {"density": {"bar": "met", "least_change_taken_as_resolved": "12%"}, "Young's modulus": {"bar": "missed, with an error in a change of 21% (23% among films), against a bar of 11% and 64% for predicting no change", "least_change_taken_as_resolved": "26%"}, "refractive index": {"bar": "missed, with an error in a change of 4.1% among films, against a bar of 3.5% and 19% for predicting no change", "least_change_taken_as_resolved": "7%"}, "dielectric constant κ": {"bar": "missed, with an error in a change of 37% (45% among films), against a bar of 15% and 90% for predicting no change", "least_change_taken_as_resolved": "57%"}, "mean bond length": {"bar": "missed, with an error in a change of 2.7% among films, against a bar of 2% and 22% for predicting no change", "least_change_taken_as_resolved": "4%"}, "mean coordination number": {"bar": "missed, with an error in a change of 13% (15% among films), against a bar of 10% and 69% for predicting no change", "least_change_taken_as_resolved": "17%"}}}, "density_g_per_cm3": {"mean": 5.593, "standard_error": 0.052, "cells": 6}, "youngs_modulus_gpa": {"mean": 104.972, "standard_error": 5.091, "cells": 6}, "refractive_index": {"mean": 2.017, "standard_error": 0.012, "cells": 4}, "static_dielectric_constant": {"mean": 13.486, "standard_error": 1.176, "cells": 4}, "mean_coordination": {"mean": 4.661, "standard_error": 0.033, "cells": 6}, "mean_bond_length_angstrom": {"mean": 1.979, "standard_error": 0.004, "cells": 6}, "formation_energy_ev_per_atom": {"mean": -1.861, "standard_error": 0.009, "cells": 6}, "reuss_lower_bound_on_youngs_modulus_gpa": 93.102, "neighbours": {"Al": {"O": {"number": 4.444, "median_distance_angstrom": 1.794}}, "Ga": {"O": {"number": 4.545, "median_distance_angstrom": 1.886}}, "O": {"Al": {"number": 0.355, "median_distance_angstrom": 1.794}, "Ga": {"number": 0.444, "median_distance_angstrom": 1.886}, "Sn": {"number": 0.908, "median_distance_angstrom": 2.058}, "Zn": {"number": 1.796, "median_distance_angstrom": 1.998}}, "Sn": {"O": {"number": 5.685, "median_distance_angstrom": 2.058}}, "Zn": {"O": {"number": 4.336, "median_distance_angstrom": 1.998}}}, "notes_on_the_results": {"remarks": ["1 of the 6 melts showed Bragg peaks at first, and ended amorphous only when cooled again, faster.", "HSE06's highest filled and lowest empty levels at Γ, which may be a defect's, lie 2.19, 2.69, 2.81, 2.75 eV apart in the cells. It puts the six levels on each side of the gap 1.24 eV further apart, on average, than r²SCAN does.", "No Tauc gap is given, since the fitted line ends below the cells' lowest transitions.", "The cells' own indices are 2.022, 2.041, 2.022, 1.982, and those cells' mean density is 5.559 g/cm³."]}, "run_times": ["r²SCAN response to a field in our DFT code, 4 runs (98 to 100 atoms): 26 to 33 s each on one H100."]}